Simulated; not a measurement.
{"formula": "TlSn2Br6", "space_group": "C2/m", "property": "electric field gradients and quadrupole couplings", "method": {"name": "r²SCAN+rVV10", "program": "dft", "known_error": "In our tests on 74 crystals, 83 quadrupole couplings of various elements lay typically 10% from the measured ones, and within 25% four times in five, though small ones can be far off."}, "notes": ["The gradients are for atoms at rest. Vzz is the tensor's principal value of largest size. A coupling is the size of eQVzz/h, for the isotope's tabulated quadrupole moment Q (Stone, IAEA, INDC(NDS)-0833, 2021). A site's number counts its element's sites in the structure's order.", "Spin–orbit coupling is left out, which can move the gradients at and beside Tl and Sn. In our tests it moved some heavy elements' by next to nothing, and Bi's in Bi₂Se₃ by over half.", "We haven't compared a gradient at Tl with measurement, so the known error doesn't cover it."], "caution": "Some of these results are doubtful; see the notes after them.", "values": {"sites": {"Tl": {"Vzz_1e21_V_per_m2": 7.29, "asymmetry": 0.21}, "Sn": {"Vzz_1e21_V_per_m2": -5.88, "asymmetry": 0.39}, "Br1": {"Vzz_1e21_V_per_m2": 29.9, "asymmetry": 0.41, "Vzz_axis": "along a (towards a neighbouring Sn)", "isotope": "79Br", "quadrupole_coupling_size_MHz": 223, "highest_NQR_line_MHz": 114}, "Br2": {"Vzz_1e21_V_per_m2": 45.6, "asymmetry": 0.06, "Vzz_axis": "along b (towards a neighbouring Sn)", "isotope": "79Br", "quadrupole_coupling_size_MHz": 340, "highest_NQR_line_MHz": 170}, "Br3": {"Vzz_1e21_V_per_m2": 28.4, "asymmetry": 0.14, "Vzz_axis": "towards a neighbouring Sn", "isotope": "79Br", "quadrupole_coupling_size_MHz": 212, "highest_NQR_line_MHz": 106}}}, "structure": {"cell": {"a": 13.392, "b": 5.458, "c": 10.313, "beta": 122.02}, "sites": [["Tl", "2a", 0, 0, 0], ["Sn", "4i", 0.197, 0, 0.6742], ["Br", "4i", 0.0067, 0, 0.6862], ["Br", "4i", 0.2897, 0, 0.367], ["Br", "4i", 0.3422, 0, 0.9732]], "relaxed_in": "r²SCAN+rVV10", "starting_structure": "a calculated one from the Alexandria database"}, "ground_state": {"method": "r²SCAN+rVV10", "program": "dft", "energy_above_hull_meV_per_atom": 91, "magnetic_order": "none"}, "notes_on_the_results": {"notes": ["By Löwdin's projections, Br1's p orbital along the axis of Vzz holds 1.57 electrons, and the two across it 1.88 each on average; Br2's p orbital along the axis of Vzz holds 1.48 electrons, and the two across it 1.91 each on average; Br3's p orbital along the axis of Vzz holds 1.60 electrons, and the two across it 1.87 each on average. These counts move charge from anions to cations, so they compare only between sites with like neighbours, and to about 0.03 electron. In our tests such counts followed large changes of a gradient, but not always those of about 10%.", "At Tl and Sn, a coarser mesh of k-points may change the gradient by up to a quarter, or by 0.04 × 10²¹ V/m² where it is small.", "The remaining notes are on the crystal's structure and ground state.", "The crystal's relaxation moved far from the starting structure.", "In our runs, under 1% of the halogen-rich crystals that began from a measured structure were metals without moments. So the real crystal may distort, split its valences or take moments, and have a gap, though HSE06 seldom opened one in such a metal's own structure."]}, "run_times": {"this_property": ["r²SCAN+rVV10 single point with electric field gradients, 2 runs (9 atoms): 26 s (576 k-points) and 35 s (1,200 k-points) on 16 vCPUs (Intel Xeon).", "r²SCAN+rVV10 single point (9 atoms, 288 k-points): 16 s on 16 vCPUs (Intel Xeon).", "Together these used 21 vCPU-minutes."]}}